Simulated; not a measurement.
{"formula": "Y4Zr3O12", "space_group": "P-1", "property": "Bader charges", "method": {"name": "r²SCAN, with Bader's analysis of the density", "program": "our DFT code", "known_error": "In our tests on over 100 crystals, our DFT code's and VASP's mean charges of an element differed by 0.01 e in the median, and by about 0.3 e at most, in perchlorates, where our DFT code's match a calculation with all the electrons."}, "notes": ["A Bader charge is not an oxidation state: in a salt it's usually smaller, and in an alloy it also counts how the atoms share the space.", "Our own script averages the atoms' charges, and gives any maximum of the density on a bond between two like atoms of a non-metal or metalloid to those atoms.", "The remaining notes are on the crystal's structure and ground state.", "The gap in r²SCAN is typically 20 to 30% too narrow, by our tests."], "caution": "The crystal's structure or ground state is in some doubt; see the notes after the results.", "values": {"mean_charges_e": {"Y": 2.24, "Zr": 2.67, "O": -1.41}, "mean_basin_volumes_Å3": {"Y": 12.2, "Zr": 10.4, "O": 14.2}}, "structure": {"cell": {"a": 6.362, "b": 6.443, "c": 12.768, "alpha": 99.29, "beta": 99.25, "gamma": 99.33}, "sites": [["Y", "2i", 0.1129, 0.134, 0.4015], ["Y", "2i", 0.1914, 0.3898, 0.6819], ["Y", "2i", 0.2034, 0.3897, 0.1813], ["Y", "2i", 0.3584, 0.6948, 0.9479], ["Zr", "2i", 0.1079, 0.1434, 0.9056], ["Zr", "2i", 0.3528, 0.6733, 0.4471], ["Zr", "2i", 0.4913, 0.9933, 0.7469], ["O", "2i", 0.0648, 0.8321, 0.9621], ["O", "2i", 0.0717, 0.4146, 0.8423], ["O", "2i", 0.0899, 0.8187, 0.4614], ["O", "2i", 0.0931, 0.4333, 0.3423], ["O", "2i", 0.1804, 0.0562, 0.7158], ["O", "2i", 0.1839, 0.0353, 0.2048], ["O", "2i", 0.3144, 0.4046, 0.029], ["O", "2i", 0.3275, 0.4231, 0.5336], ["O", "2i", 0.4224, 0.0758, 0.9056], ["O", "2i", 0.426, 0.6966, 0.2934], ["O", "2i", 0.4278, 0.6833, 0.7787], ["O", "2i", 0.4717, 0.1112, 0.4107]], "relaxed_in": "r²SCAN", "starting_structure": "a calculated one from the Materials Project"}, "ground_state": {"method": "r²SCAN", "program": "our DFT code", "energy_above_hull_meV_per_atom": 7, "magnetic_order": "none"}, "notes_on_the_results": {"notes": ["The remaining notes are on the crystal's structure and ground state.", "The crystal lies 7 meV per atom above another structure of this formula, one from the Materials Project in space group P-1 too but with its atoms arranged differently."]}, "run_times": {"this_property": ["Our DFT code, r²SCAN single point with Bader charges (38 atoms, 100 k-points): 34 s on 16 vCPUs (AMD EPYC)."]}}